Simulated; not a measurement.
{"formula": "InGa3N4", "space_group": "P3m1", "property": "refractive index and optical absorption", "method": {"name": "r²SCAN by independent particles, moved to HSE06's gap, without excitons, local fields, phonons or spin–orbit coupling", "program": "dft", "known_error": "In our tests on 54 crystals with direct gaps over 1.2 eV, it missed the refractive index measured below the gap by 3% on average, while Abbe numbers were about a quarter too high, and absorption near the edge was often only half the measured."}, "notes": ["The onsets share the error of HSE06's gap. In our tests on 150 semiconductors to which it gave 1 to 4 eV, HSE06 missed the measured gap by 0.3 eV on average, and was up to about 1 eV too narrow in ionic ones."], "caution": "Some of these results are doubtful; see the notes after them.", "values": {"refractive_index_at_long_wavelengths": 2.34, "electronic_permittivity": 5.49, "refractive_index_at_589_nm": 2.52, "refractive_index_at_589_nm_by_polarisation": {"across c": 2.49, "along c": 2.59}, "birefringence_at_long_wavelengths": 0.059, "birefringence_at_589_nm": 0.09, "abbe_number": null, "onset_of_direct_absorption_at_1_per_μm_eV": 1.91, "onset_above_band_gap_eV": 0.05, "onset_of_direct_absorption_at_10_per_μm_eV": 3.29, "direct_absorption_at_589_nm_per_μm": 2.2, "efficiency_of_an_ideal_solar_cell_0.5_μm_thick_by_direct_absorption_percent": 23.1}, "structure": {"cell": {"a": 3.267, "c": 10.718}, "sites": [["In", "1a", 0, 0, 0], ["Ga", "1a", 0, 0, 0.4997], ["Ga", "1b", "1/3", "2/3", 0.2605], ["Ga", "1b", "1/3", "2/3", 0.7387], ["N", "1a", 0, 0, 0.2031], ["N", "1a", 0, 0, 0.6814], ["N", "1b", "1/3", "2/3", 0.4422], ["N", "1b", "1/3", "2/3", 0.9181]], "relaxed_in": "r²SCAN", "starting_structure": "a calculated one from the Alexandria database"}, "ground_state": {"method": "r²SCAN", "program": "dft", "energy_above_hull_meV_per_atom": 64, "magnetic_order": "none"}, "notes_on_the_results": {"notes": ["Every transition is moved up by 0.79 eV, which makes the least direct gap 1.86 eV, as in HSE06. That is also its band gap.", "The transition across r²SCAN's least direct gap, at Γ, is allowed: its Kane energy 2|p|²/m is 2.89 eV, as a mean over polarisations (4.3 across c and 0.00 along c). That is summed over the 2 transitions within about 0.03 eV of the lowest.", "Some polarisation reaches 1 per μm at 1.88 eV, and at 2.28 eV all of them do, a spread of 0.40 eV. By axis, it is first reached at 1.88 eV across c and 2.28 eV along c.", "Up to 9 eV, the mean ε₂, smoothed, has peaks of 6.2 at 7.0 eV and 6.8 at 8.8 eV.", "Light of 589 nm lies above the direct gap, so the index there is the real part of a complex one, which we haven't tested and which can change fast with the wavelength. The mean index rises by 0.0092 from 656 to 486 nm, for an Abbe number of 166.3, which doesn't count, since the crystal absorbs at or near those wavelengths.", "Sunlight (AM1.5G) offers 18.0 mA/cm² above the band gap of 1.86 eV, of which a film 500 nm thick on a mirror, with no reflection at its front, absorbs 16.1. With only the radiative loss of a perfect absorber with that gap, a film's efficiency would be 23.1%.", "The remaining notes are on the crystal's structure and ground state.", "At its size, the gap in r²SCAN is typically 20 to 40% too narrow, by our tests, and can be under half the real one."]}, "run_times": {"this_property": ["HSE06 single point with band energies (8 atoms, 192 k-points, bands at 1 k-point): 14 s on 16 vCPUs (AMD EPYC).", "r²SCAN single point with independent-particle optics, 2 runs (8 atoms, 225 k-points): 9 s (1 k-point for the optics, 11 empty bands) and 2.0 min (23 empty bands) on 4 vCPUs (AMD EPYC).", "Together these used 12 vCPU-minutes."]}}